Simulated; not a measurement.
{"series": "Ions by the loss of X from La(OH)X2, in the gas", "what_changes": "the ligand X", "about": "These values are gathered from the members' own records, and the series may have further members that aren't given here. A pair of members is compared in the methods that have both. The methods disagree on it if two put it in opposite orders, each by more than any stated margin, and it's otherwise too close to tell if one is within that margin. Signs are counted likewise. A percentage is null where the mean size is within the margin. Agreement between methods doesn't show that they're right.", "quantities": [{"quantity": "the threshold at 0 K of dissociative attachment, with the electron on what is lost, in eV", "methods_and_checks": ["A threshold is the least energy that an electron has to bring for the parts at rest, with no barrier or resonance calculated, and a negative one means that the step gives out energy. Single points in PySCF, in a triple-zeta basis with diffuse functions (quadruple zeta for CCSD(T)), on ωB97X-D3(BJ) structures, with a shared spin–orbit shift and, unless the value is vertical, zero-point energy. A member may never have been made. Each ion has the lowest form that any start reached. Other isomers weren't searched for, and may lie lower. Thresholds of attachment aren't checked against measurements."], "members": [{"member": "e⁻ + LaH2(OH) → LaH(OH) + H⁻ (X = H)", "ωB97M-V": 2.2, "PBE0-D3(BJ)": 2.14, "r²SCAN-D4": 2.07, "B2GP-PLYP-D3(BJ)": 2.23, "CCSD(T)": 2.13}, {"member": "e⁻ + LaMe2(OH) → LaMe(OH) + CH3⁻ (X = Me)", "ωB97M-V": 2.66, "PBE0-D3(BJ)": 2.59, "r²SCAN-D4": 2.51, "B2GP-PLYP-D3(BJ)": 2.58, "CCSD(T)": 2.53}, {"member": "e⁻ + LaEt2(OH) → LaEt(OH) + C2H5⁻ (X = Et)", "note": "LaEt2(OH) has 2 further La–C contacts at a bonding distance (2.91, 2.92 Å) and 2 further La–H contacts at a bonding distance (2.51 Å). LaEt(OH) has 1 further La–C contact at a bonding distance (2.85 Å).", "ωB97M-V": 2.87, "PBE0-D3(BJ)": 2.82, "r²SCAN-D4": 2.72, "B2GP-PLYP-D3(BJ)": 2.85, "CCSD(T)": 2.74}, {"member": "e⁻ + LaI2(OH) → LaI(OH) + I⁻ (X = I)", "ωB97M-V": 1.02, "PBE0-D3(BJ)": 0.93, "r²SCAN-D4": 0.89, "B2GP-PLYP-D3(BJ)": 1.04, "CCSD(T)": 0.95}, {"member": "e⁻ + La(NMe2)2(OH) → La(NMe2)(OH) + NMe2⁻ (X = NMe2, dimethylamido)", "ωB97M-V": 2.94, "PBE0-D3(BJ)": 2.8, "r²SCAN-D4": 2.69, "B2GP-PLYP-D3(BJ)": 2.92, "CCSD(T)": 2.86}, {"member": "e⁻ + La(NEtMe)2(OH) → La(NEtMe)(OH) + NEtMe⁻ (X = NEtMe, ethylmethylamido)", "note": "La(NEtMe)2(OH) has 1 further La–C contact at a bonding distance (3.23 Å). La(NEtMe)(OH) has 1 further La–C contact at a bonding distance (3.11 Å).", "ωB97M-V": 2.87, "PBE0-D3(BJ)": 2.73, "r²SCAN-D4": 2.6, "B2GP-PLYP-D3(BJ)": 2.86}, {"member": "e⁻ + La(OH)(OEt)2 → La(OH)(OEt) + OEt⁻ (X = OEt, ethoxo)", "ωB97M-V": 3.1, "PBE0-D3(BJ)": 2.92, "r²SCAN-D4": 2.86, "B2GP-PLYP-D3(BJ)": 3.0, "CCSD(T)": 3.02}, {"member": "e⁻ + La(OH)(OiPr)2 → La(OH)(OiPr) + OiPr⁻ (X = OiPr, isopropoxo)", "ωB97M-V": 3.05, "PBE0-D3(BJ)": 2.88, "r²SCAN-D4": 2.81, "B2GP-PLYP-D3(BJ)": 2.96}], "agreement": {"margin": 0.05, "all methods": {"on_each_member's_sign": {"agree": 8, "disagree": 0}, "on_each_pair's_order": {"agree": 24, "disagree": 0, "too_close_to_tell": 4}}, "PBE0-D3(BJ) against ωB97M-V": {"on_each_member's_sign": {"agree": 8, "disagree": 0}, "on_each_pair's_order": {"agree": 25, "disagree": 0, "too_close_to_tell": 3}, "mean_difference": -0.113, "mean_absolute_difference_as_percent_of_the_mean_size": 4.3, "mean_absolute_difference_in_changes_between_members_as_percent_of_their_mean_size": 8.8}, "r²SCAN-D4 against ωB97M-V": {"on_each_member's_sign": {"agree": 8, "disagree": 0}, "on_each_pair's_order": {"agree": 25, "disagree": 0, "too_close_to_tell": 3}, "mean_difference": -0.195, "mean_absolute_difference_as_percent_of_the_mean_size": 7.5, "mean_absolute_difference_in_changes_between_members_as_percent_of_their_mean_size": 9.9}, "B2GP-PLYP-D3(BJ) against ωB97M-V": {"on_each_member's_sign": {"agree": 8, "disagree": 0}, "on_each_pair's_order": {"agree": 25, "disagree": 0, "too_close_to_tell": 3}, "mean_difference": -0.0338, "mean_absolute_difference_as_percent_of_the_mean_size": 1.8, "mean_absolute_difference_in_changes_between_members_as_percent_of_their_mean_size": 8.5}, "CCSD(T) against ωB97M-V": {"on_each_member's_sign": {"agree": 6, "disagree": 0}, "on_each_pair's_order": {"agree": 15, "disagree": 0}, "mean_difference": -0.0933, "mean_absolute_difference_as_percent_of_the_mean_size": 3.8, "mean_absolute_difference_in_changes_between_members_as_percent_of_their_mean_size": 3.7}}}, {"quantity": "the threshold at 0 K of dissociative ionisation, in eV", "methods_and_checks": ["A threshold is the least energy that an electron has to bring for the parts at rest, with no barrier or resonance calculated, and a negative one means that the step gives out energy. Single points in PySCF, in a triple-zeta basis with diffuse functions (quadruple zeta for CCSD(T)), on ωB97X-D3(BJ) structures, with a shared spin–orbit shift and, unless the value is vertical, zero-point energy. A member may never have been made. Each ion has the lowest form that any start reached. Other isomers weren't searched for, and may lie lower. The check that follows covers only the members that are marked as within it. On 16 measured thresholds of dissociative ionisation (of halomethanes, three hydrides and three carbonyls), ωB97M-V is off by a mean of 0.25 eV (2.1%), which passes the limit of 3% that was set beforehand, as do its trends."], "members": [{"member": "e⁻ + LaH2(OH) → LaH(OH)⁺ + H + 2 e⁻ (X = H)", "ωB97M-V": 8.13, "PBE0-D3(BJ)": 8.01, "r²SCAN-D4": 8.04, "B2GP-PLYP-D3(BJ)": 8.02, "CCSD(T)": 8.09}, {"member": "e⁻ + LaMe2(OH) → LaMe(OH)⁺ + CH3 + 2 e⁻ (X = Me)", "ωB97M-V": 7.73, "PBE0-D3(BJ)": 7.64, "r²SCAN-D4": 7.49, "B2GP-PLYP-D3(BJ)": 7.68, "CCSD(T)": 7.7}, {"member": "e⁻ + LaEt2(OH) → LaEt(OH)⁺ (rearranged) + C2H5 + 2 e⁻ (X = Et)", "note": "LaEt2(OH) has 2 further La–C contacts at a bonding distance (2.91, 2.92 Å) and 2 further La–H contacts at a bonding distance (2.51 Å). LaEt(OH)⁺ has 1 new La–H contact at a bonding distance (2.38 Å). So this value isn't comparable with an intact ion's.", "ωB97M-V": 7.32, "PBE0-D3(BJ)": 7.22, "r²SCAN-D4": 7.08, "B2GP-PLYP-D3(BJ)": 7.33, "CCSD(T)": 7.33}, {"member": "e⁻ + LaI2(OH) → LaI(OH)⁺ + I + 2 e⁻ (X = I)", "ωB97M-V": 9.35, "PBE0-D3(BJ)": 9.37, "r²SCAN-D4": 9.35, "B2GP-PLYP-D3(BJ)": 9.43, "CCSD(T)": 9.36}, {"member": "e⁻ + La(NMe2)2(OH) → La(NMe2)(OH)⁺ + NMe2 + 2 e⁻ (X = NMe2, dimethylamido)", "ωB97M-V": 8.03, "PBE0-D3(BJ)": 7.92, "r²SCAN-D4": 7.79, "B2GP-PLYP-D3(BJ)": 8.11, "CCSD(T)": 8.1}, {"member": "e⁻ + La(NEtMe)2(OH) → La(NEtMe)(OH)⁺ + NEtMe + 2 e⁻ (X = NEtMe, ethylmethylamido)", "note": "La(NEtMe)2(OH) has 1 further La–C contact at a bonding distance (3.23 Å).", "ωB97M-V": 8.0, "PBE0-D3(BJ)": 7.88, "r²SCAN-D4": 7.78, "B2GP-PLYP-D3(BJ)": 8.08}, {"member": "e⁻ + La(OH)(OEt)2 → La(OH)(OEt)⁺ + OEt + 2 e⁻ (X = OEt, ethoxo)", "note": "OEt keeps 1 imaginary mode, of up to 64i cm⁻¹, which pushing the atoms that way didn't remove.", "ωB97M-V": 9.41, "PBE0-D3(BJ)": 9.24, "r²SCAN-D4": 9.19, "B2GP-PLYP-D3(BJ)": 9.48, "CCSD(T)": 9.53}, {"member": "e⁻ + La(OH)(OiPr)2 → La(OH)(OiPr)⁺ + OiPr + 2 e⁻ (X = OiPr, isopropoxo)", "ωB97M-V": 9.49, "PBE0-D3(BJ)": 9.32, "r²SCAN-D4": 9.26, "B2GP-PLYP-D3(BJ)": 9.56}], "agreement": {"margin": 0.05, "all methods": {"on_each_member's_sign": {"agree": 8, "disagree": 0}, "on_each_pair's_order": {"agree": 23, "disagree": 4, "too_close_to_tell": 1}}, "PBE0-D3(BJ) against ωB97M-V": {"on_each_member's_sign": {"agree": 8, "disagree": 0}, "on_each_pair's_order": {"agree": 25, "disagree": 1, "too_close_to_tell": 2}, "mean_difference": -0.108, "mean_absolute_difference_as_percent_of_the_mean_size": 1.3, "mean_absolute_difference_in_changes_between_members_as_percent_of_their_mean_size": 6.5}, "r²SCAN-D4 against ωB97M-V": {"on_each_member's_sign": {"agree": 8, "disagree": 0}, "on_each_pair's_order": {"agree": 25, "disagree": 2, "too_close_to_tell": 1}, "mean_difference": -0.185, "mean_absolute_difference_as_percent_of_the_mean_size": 2.2, "mean_absolute_difference_in_changes_between_members_as_percent_of_their_mean_size": 9.0}, "B2GP-PLYP-D3(BJ) against ωB97M-V": {"on_each_member's_sign": {"agree": 8, "disagree": 0}, "on_each_pair's_order": {"agree": 24, "disagree": 2, "too_close_to_tell": 2}, "mean_difference": 0.0287, "mean_absolute_difference_as_percent_of_the_mean_size": 0.8, "mean_absolute_difference_in_changes_between_members_as_percent_of_their_mean_size": 7.9}, "CCSD(T) against ωB97M-V": {"on_each_member's_sign": {"agree": 6, "disagree": 0}, "on_each_pair's_order": {"agree": 14, "disagree": 0, "too_close_to_tell": 1}, "mean_difference": 0.0233, "mean_absolute_difference_as_percent_of_the_mean_size": 0.6, "mean_absolute_difference_in_changes_between_members_as_percent_of_their_mean_size": 7.1}}}, {"quantity": "the threshold at 0 K of dissociative attachment, with the electron on what remains, in eV", "methods_and_checks": ["A threshold is the least energy that an electron has to bring for the parts at rest, with no barrier or resonance calculated, and a negative one means that the step gives out energy. Single points in PySCF, in a triple-zeta basis with diffuse functions (quadruple zeta for CCSD(T)), on ωB97X-D3(BJ) structures, with a shared spin–orbit shift and, unless the value is vertical, zero-point energy. A member may never have been made. Each ion has the lowest form that any start reached. Other isomers weren't searched for, and may lie lower. Thresholds of attachment aren't checked against measurements."], "members": [{"member": "e⁻ + LaH2(OH) → LaH(OH)⁻ + H (X = H)", "ωB97M-V": 2.31, "PBE0-D3(BJ)": 2.14, "r²SCAN-D4": 2.27, "B2GP-PLYP-D3(BJ)": 2.08, "CCSD(T)": 1.98}, {"member": "e⁻ + LaMe2(OH) → LaMe(OH)⁻ + CH3 (X = Me)", "ωB97M-V": 2.03, "PBE0-D3(BJ)": 1.92, "r²SCAN-D4": 1.9, "B2GP-PLYP-D3(BJ)": 1.84, "CCSD(T)": 1.7}, {"member": "e⁻ + LaEt2(OH) → LaEt(OH)⁻ + C2H5 (X = Et)", "note": "LaEt2(OH) has 2 further La–C contacts at a bonding distance (2.91, 2.92 Å) and 2 further La–H contacts at a bonding distance (2.51 Å).", "ωB97M-V": 2.05, "PBE0-D3(BJ)": 1.93, "r²SCAN-D4": 1.92, "B2GP-PLYP-D3(BJ)": 1.92, "CCSD(T)": 1.76}, {"member": "e⁻ + LaI2(OH) → LaI(OH)⁻ + I (X = I)", "ωB97M-V": 2.92, "PBE0-D3(BJ)": 3.01, "r²SCAN-D4": 3.15, "B2GP-PLYP-D3(BJ)": 2.96, "CCSD(T)": 2.68}, {"member": "e⁻ + La(NMe2)2(OH) → La(NMe2)(OH)⁻ + NMe2 (X = NMe2, dimethylamido)", "ωB97M-V": 2.79, "PBE0-D3(BJ)": 2.67, "r²SCAN-D4": 2.65, "B2GP-PLYP-D3(BJ)": 2.78, "CCSD(T)": 2.6}, {"member": "e⁻ + La(NEtMe)2(OH) → La(NEtMe)(OH)⁻ + NEtMe (X = NEtMe, ethylmethylamido)", "note": "La(NEtMe)2(OH) has 1 further La–C contact at a bonding distance (3.23 Å).", "ωB97M-V": 2.82, "PBE0-D3(BJ)": 2.69, "r²SCAN-D4": 2.68, "B2GP-PLYP-D3(BJ)": 2.84}, {"member": "e⁻ + La(OH)(OEt)2 → La(OH)(OEt)⁻ + OEt (X = OEt, ethoxo)", "note": "OEt keeps 1 imaginary mode, of up to 64i cm⁻¹, which pushing the atoms that way didn't remove.", "ωB97M-V": 4.05, "PBE0-D3(BJ)": 3.86, "r²SCAN-D4": 3.95, "B2GP-PLYP-D3(BJ)": 4.03, "CCSD(T)": 3.91}, {"member": "e⁻ + La(OH)(OiPr)2 → La(OH)(OiPr)⁻ + OiPr (X = OiPr, isopropoxo)", "ωB97M-V": 4.14, "PBE0-D3(BJ)": 3.95, "r²SCAN-D4": 4.03, "B2GP-PLYP-D3(BJ)": 4.12}], "agreement": {"margin": 0.05, "all methods": {"on_each_member's_sign": {"agree": 8, "disagree": 0}, "on_each_pair's_order": {"agree": 26, "disagree": 0, "too_close_to_tell": 2}}, "PBE0-D3(BJ) against ωB97M-V": {"on_each_member's_sign": {"agree": 8, "disagree": 0}, "on_each_pair's_order": {"agree": 26, "disagree": 0, "too_close_to_tell": 2}, "mean_difference": -0.117, "mean_absolute_difference_as_percent_of_the_mean_size": 4.8, "mean_absolute_difference_in_changes_between_members_as_percent_of_their_mean_size": 9.5}, "r²SCAN-D4 against ωB97M-V": {"on_each_member's_sign": {"agree": 8, "disagree": 0}, "on_each_pair's_order": {"agree": 26, "disagree": 0, "too_close_to_tell": 2}, "mean_difference": -0.07, "mean_absolute_difference_as_percent_of_the_mean_size": 4.4, "mean_absolute_difference_in_changes_between_members_as_percent_of_their_mean_size": 12.0}, "B2GP-PLYP-D3(BJ) against ωB97M-V": {"on_each_member's_sign": {"agree": 8, "disagree": 0}, "on_each_pair's_order": {"agree": 26, "disagree": 0, "too_close_to_tell": 2}, "mean_difference": -0.0675, "mean_absolute_difference_as_percent_of_the_mean_size": 2.9, "mean_absolute_difference_in_changes_between_members_as_percent_of_their_mean_size": 12.4}, "CCSD(T) against ωB97M-V": {"on_each_member's_sign": {"agree": 6, "disagree": 0}, "on_each_pair's_order": {"agree": 14, "disagree": 0, "too_close_to_tell": 1}, "mean_difference": -0.253, "mean_absolute_difference_as_percent_of_the_mean_size": 9.4, "mean_absolute_difference_in_changes_between_members_as_percent_of_their_mean_size": 10.8}}}]}